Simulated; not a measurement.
{"formula": "Pu4MoO10", "space_group": "R-3m", "property": "magnetic ground state among collinear orders", "method": {"name": "r²SCAN", "program": "dft", "known_error": "On compounds of Ce, Yb and the actinides in our tests, it told rightly whether a magnet has a net moment or is an antiferromagnet in 29 of 41, and gave moments to 30 of 43 that have no magnetic order."}, "notes": ["The moments are spins alone, and a site's is that within a sphere whose radius is about 0.4 of its atom's shortest bond. That holds only a third to three quarters of a 4d or 5d ion's spin.", "A label such as Pu1 counts that element's sites, in the structure's order.", "A partly filled 5f shell has several states in r²SCAN, and a calculation can end in one that is up to 0.1 eV per atom above the lowest, with another gap and another ranking of the magnetic orders.", "The moments on plutonium are the spins alone, without the orbital moment, which opposes the spin and is usually as large or larger. The real moments on plutonium, and their order, may be quite different, or they may vanish.", "r²SCAN puts the filled 5f levels of plutonium too high and the empty ones too low, so the real gap may be much wider than r²SCAN's, as it was by 1.5 to 2 eV in our tests of three dioxides."], "caution": "Some of these results are doubtful; see the notes after them.", "values": {"magnetic_order": "antiferromagnetic", "kind_of_order_is_decided_in_this_method": true, "net_moment_μB_per_formula_unit": 0.0, "site_moments_μB": {"Pu1": [3.58, -3.58], "Pu2": [3.65, -3.65], "Mo": [1.08, -1.08]}, "list_of_orders_from_another_structure_or_filling": [{"order": "the ground state's order (spins opposed in 1/3 of the Mo–Pu2 pairs at 3.61 Å, 2/3 of the Pu1–Pu2 pairs at 3.84 Å and 2/3 of the Pu1–Pu1 pairs at 3.87 Å)", "energy_meV_per_magnetic_atom": -44}, {"order": "spins opposed in 1/3 of the Mo–Pu2 pairs at 3.61 Å, 2/3 of the Pu1–Pu2 pairs at 3.84 Å and 1/3 of the Pu1–Pu1 pairs at 3.87 Å", "energy_meV_per_magnetic_atom": -43}, {"order": "spins opposed in none of the Mo–Pu2 pairs at 3.61 Å, none of the Pu1–Pu2 pairs at 3.84 Å and all of the Pu1–Pu1 pairs at 3.87 Å", "energy_meV_per_magnetic_atom": -25}, {"order": "parallel spins", "energy_meV_per_magnetic_atom": 0}]}, "structure": {"cell": {"a": 3.756, "c": 46.005}, "sites": [["Pu", "6c", 0, 0, 0.2015], ["Pu", "6c", 0, 0, 0.3962], ["Mo", "3a", 0, 0, 0], ["O", "6c", 0, 0, 0.0447], ["O", "6c", 0, 0, 0.1489], ["O", "6c", 0, 0, 0.2532], ["O", "6c", 0, 0, 0.3454], ["O", "6c", 0, 0, 0.448]], "relaxed_in": "r²SCAN", "starting_structure": "a calculated one from the Alexandria database"}, "ground_state": {"method": "r²SCAN", "program": "dft", "energy_above_hull_meV_per_atom": 68}, "notes_on_the_results": {"notes": ["By their coarse meshes of k-points, the list's energies can be several meV off.", "Spins are opposed in 1/3 of the Mo–Pu2 pairs at 3.61 Å and in 2/3 of the Mo–Mo pairs at 3.76 Å.", "This is the lowest state found from 21 collinear starts. The list's distances and energies, per Pu or Mo atom, are from rougher runs with fewer k-points, on the structure to which parallel spins first relaxed. With the two compared states relaxed and with the full k-points, this state lies 3.7 meV per Pu or Mo atom below parallel spins. The list leaves out further states, from −10.4 up. In the list, the states at −25 and 0 are metals.", "Parallel spins gain 48 meV per Pu or Mo atom by a distortion that changes the crystal's symmetry, to which an opposed order led, and the comparison allows for that. Much of that gain may come from another filling of the f orbitals, and not from the atoms' moves.", "In its magnetic order, a distortion strains the crystal by up to 0.2% and shifts atoms by up to 0.03 Å, which is averaged out in the structure that is given. Before that averaging, Pu2 has 8 O at 2.30 to 2.38 Å.", "The list is from before parallel spins gained 48 meV per Pu or Mo atom, so its differences hold much of that gain, and aren't couplings of the spins.", "Its bands and formation energy have no values with spin–orbit coupling, since the run with it ended with other moments than the run without, which may or may not be the coupling's doing.", "The sizes of their spin moments in μB with the coupling, and in brackets without it, are: Pu 3.41 to 3.53 (3.62), Mo 0.36 (1.08)."]}}